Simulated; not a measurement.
{"formula": "KAc2RuO5", "space_group": "P4/mbm", "property": "relaxed structure and formation energy", "method": {"name": "r²SCAN", "program": "dft", "known_error": "On oxides and halides in our tests, it missed measured formation enthalpies by 0.07 eV per atom and volumes by 1% on average."}, "notes": ["A learned potential took the relaxation's first steps, and DFT finished it. No distortion of lower symmetry was looked for, except any that an order of spins or orbitals brings, so the crystal may be unstable against one.", "The values with spin–orbit coupling rest on a further run, with no atom moved and the spins started along c. All the others leave it out.", "The hull is built from a list of measured and predicted phases of these elements, in the same method. Most of those were relaxed by a learned potential and then loosely by DFT, which in a few left the potential's cell as it was.", "In our tests the cohesive energies of 22 transition metals missed by 0.4 eV per atom on average, and a compound carries its elements' errors in proportion.", "A label such as O1 counts that element's sites, in the structure's order.", "The formation energy is relative to bcc K, fcc Ac, hcp Ru and O₂ molecules.", "Our list of phases has no other structure of this formula, so none was compared.", "Actinium has no stable isotope, so this crystal is radioactive.", "Its gap is called direct or indirect in the zone of the magnetic cell, which is twice as large as the crystal's primitive cell and folds its bands.", "The magnetic orders were compared without spin–orbit coupling, which is strong on Ru, and can change which is lowest.", "r²SCAN can choose the wrong magnetic order, or give one to a crystal that really has none."], "caution": "Some of these results are doubtful; see the notes after them.", "values": {"formation_energy_eV_per_atom": -2.583, "energy_above_hull_meV_per_atom": 17, "cohesive_energy_eV_per_atom": 5.74, "band_gap_eV": 1.68, "gap_is_direct": true, "least_direct_gap_eV": 1.68, "density_g_per_cm3": 7.25, "volume_Å3_per_atom": 17.16, "magnetic_order": "antiferromagnetic", "kind_of_order_is_decided_in_this_method": true, "net_moment_μB_per_formula_unit": 0.0, "formation_energy_with_spin_orbit_eV_per_atom": -2.58, "band_gap_with_spin_orbit_eV": 1.66, "dimensions_of_bonding": 3, "is_polar": false, "nearest_neighbours_Å": {"Ru–O": 1.94, "Ac–O": 2.48, "K–O": 2.95}, "neighbours": {"K": "10 O (2 at 2.95 and 8 at 3.18 Å)", "Ac": "8 O (2 at 2.48, 2 at 2.65 and 4 at 2.74 Å)", "Ru": "4 O at 1.94 Å [RuO₄ square, angles 85 to 95°]", "O1": "4 Ac at 2.65 Å and 2 K at 2.95 Å", "O2": "1 Ru at 1.94 Å, 3 Ac (1 at 2.48 and 2 at 2.74 Å) and 2 K at 3.18 Å"}, "shortest_distances_of_other_pairs_Å": {"Ac–Ru": 3.48, "K–Ru": 3.61, "Ac–Ac": 3.69, "K–Ac": 3.97}, "lowest_mixture_of_other_formulas": [{"formula": "Ac2O3", "space_group": "P-3m1", "share_of_atoms": 0.37, "formation_energy_eV_per_atom": -3.6, "structure_is_from": "the Materials Project"}, {"formula": "Ac2RuO5", "space_group": "I4/m", "share_of_atoms": 0.296, "formation_energy_eV_per_atom": -2.787, "structure_is_by_analogy": true}, {"formula": "K3RuO4", "space_group": "P-1", "share_of_atoms": 0.296, "formation_energy_eV_per_atom": -1.488, "structure_is_by_analogy": true}, {"formula": "Ru", "share_of_atoms": 0.037}], "energy_above_that_mixture_meV_per_atom": 17}, "structure": {"cell": {"a": 7.23, "c": 5.91}, "sites": [["K", "2a", 0, 0, 0], ["Ac", "4h", 0.1806, 0.6806, 0.5], ["Ru", "2d", 0, 0.5, 0], ["O", "2b", 0, 0, 0.5], ["O", "8k", 0.3712, 0.8712, 0.2412]], "relaxed_in": "r²SCAN", "before_relaxation": {"source": "a calculated one from the Alexandria database", "space_group": "P4/mbm", "cell": {"a": 7.268, "c": 5.946}, "sites": [["K", "2a", 0, 0, 0], ["Ac", "4h", 0.1807, 0.6807, 0.5], ["Ru", "2d", 0, 0.5, 0], ["O", "2b", 0, 0, 0.5], ["O", "8k", 0.3707, 0.8707, 0.2426]]}}, "notes_on_the_results": {"notes": ["Through its 8 O, Ac shares faces with 5 Ac, edges with 2 Ru, and corners with 2 Ac and 2 Ru. Through its 4 O, Ru shares edges with 4 Ac, and corners with 4 Ac. That count leaves out K.", "Without a U, the gap in r²SCAN of a compound with moments on an open d shell can be several times too narrow."]}, "run_times": {"relaxation_and_ground_state": ["The learned potential PET-MAD, first guess at the structure, which DFT may not use (18 atoms): 11 s on 4 vCPUs (AMD EPYC).", "r²SCAN single point, 13 runs: from 23 s (18 atoms, 24 k-points, light settings) to 2.2 min (36 atoms, 16 k-points, spin-polarised, light settings) on 4 vCPUs (Intel Xeon), summing to 16 min.", "r²SCAN single point, 2 runs (spin-polarised): 34 s (18 atoms, 175 k-points) and 53 s (36 atoms, 64 k-points) on 16 vCPUs (Intel Xeon).", "r²SCAN relaxation (18 atoms, 36 k-points, spin-polarised, 8 steps): 63 s on 16 vCPUs (Intel Xeon).", "r²SCAN single point with band energies, 4 runs (36 atoms, spin-polarised): from 47 s (18 k-points, bands at 8 k-points) to 2.8 min (64 k-points, bands at 11 k-points) on 16 vCPUs (Intel Xeon), summing to 6.5 min.", "r²SCAN+SOC single point with band energies (36 atoms, 18 k-points, bands at 8 k-points): 15 min on 16 vCPUs (Intel Xeon).", "Together these used 7.4 vCPU-hours."]}}